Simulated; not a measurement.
{"formula": "AgAuBr4", "space_group": "C2/c", "property": "band gap", "method": {"name": "HSE06, without phonons or spin–orbit coupling, but for the values that name the coupling", "program": "our DFT code", "known_error": "In our one test on a compound with trivalent Cu, Ag or Au, the mixed-valent AgO, HSE06's gap was a few tenths of an eV narrower than the measured one, though it often overstates other metals' gaps between d levels."}, "notes": ["The change that spin–orbit coupling makes to the gap is from HSE06 made self-consistent with it.", "Coordinates of k are in the reciprocal axes of the conventional cell."], "structure": {"cell": {"a": 13.212, "b": 4.137, "c": 13.594, "beta": 117.31}, "sites": [["Ag", "4e", 0, 0.4809, 0.25], ["Au", "4a", 0, 0, 0], ["Br", "8f", 0.1216, 0.0108, 0.4072], ["Br", "8f", 0.142, 0.3278, 0.6522]], "relaxed_in": "r²SCAN+rVV10", "starting_structure": "a guess, made by putting other elements into another crystal's structure, and relaxing or resizing it with learned potentials"}, "values": {"band_gap_eV": 1.19, "gap_type": "direct", "valence_top_at": "zone-boundary point k = (1, 0, 0)", "conduction_bottom_at": "zone-boundary point k = (1, 0, 0)", "least_direct_gap_eV": 1.19, "band_gap_with_spin_orbit_eV": 1.21, "least_direct_gap_with_spin_orbit_eV": 1.21}, "ground_state": {"method": "r²SCAN+rVV10", "program": "our DFT code", "energy_above_hull_meV_per_atom": 0, "band_gap_eV": 0.38, "band_gap_with_spin_orbit_eV": 0.39, "magnetic_order": "none"}, "repeats": [{"of": "relaxation and ground state", "report": ["VASP relaxed AgAuBr₄ again in r²SCAN+rVV10, from our DFT code's structure but with its own starting spins, with VASP's own PAW files and energies of the elements. Our DFT code's values are in brackets.", "It has space group C2/c, with a = 13.227 Å (13.212 Å), b = 4.146 Å (4.137 Å), c = 13.606 Å (13.594 Å), β = 117.35° (117.31°), and no atom shifted by more than 0.005 Å within the cell.", "Formation energy: −0.292 eV per atom (−0.293).", "Volume: 27.61 Å³ per atom (27.51).", "Gap in HSE06: 1.19 eV (1.19).", "Gap in r²SCAN+rVV10: 0.37 eV (0.38).", "For the gap, VASP ran HSE06 on a coarse k-mesh. Its gap is corrected by the change in our DFT code's from that mesh to the ground state's, which is under 0.01 eV."], "run_times": {"this_calculation": ["The learned potential PET-OMat, finite-difference Hessian to precondition DFT's relaxation, 2 runs (12 atoms): 9 to 12 s each on 4 vCPUs (Intel Xeon).", "Our DFT code, HSE06 single point with band energies (12 atoms, 15 k-points, bands at 1 k-point): 11 s on 16 vCPUs (AMD EPYC)."]}}], "notes_on_the_results": {"notes": ["The coupling changes the ground state's gap by at most a third, and on average narrows its direct gaps by under a third of the least one, so the bands are taken not to be inverted by it.", "In hindsight, the test on AgO probably shows no error of HSE06's."]}, "run_times": {"this_property": ["Our DFT code, HSE06 single point with band energies, 3 runs (12 atoms): from 13 s (16 k-points, bands at 5 k-points) to 73 s (36 k-points, bands at 5 k-points) on 16 vCPUs, summing to 1.9 min.", "Our DFT code, HSE06+SOC single point (12 atoms, 36 k-points): 85 s on 16 vCPUs (AMD EPYC).", "Together these used 53 vCPU-minutes."]}}